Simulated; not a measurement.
{"material": "A free film of rutile (P4₂/mnm) GeO2 with (101) faces, 6 layers of cations thick, in a 2×1 cell, at its crystal's own lattice, with 2 × (NH3 taken up) on each face of the cell", "series": ["A free film of a compound in the phase rutile (P4₂/mnm) with (101) faces, 6 layers of cations thick, in a 2×1 cell, at its crystal's own lattice, with 2 × (NH3 taken up) on each face of the cell. What changes is the compound.", "A free film of rutile (P4₂/mnm) GeO2 with (101) faces, 6 layers of cations thick, in a 2×1 cell, at its crystal's own lattice, with both faces ended alike. What changes is the ending.", "A free film of rutile (P4₂/mnm) GeO2 with (101) faces, 6 layers of cations thick, in a 2×1 cell, at its crystal's own lattice, with n × (NH3 taken up) on each face of the cell. What changes is the number n."], "method": "Plane-wave PAW DFT in VASP 6.6.1, with static nuclei and a 600 eV cutoff, on a neutral periodic film of Ge24O48H12N4 with 14 Å of vacuum and a dipole correction. It was cut from the crystal's r²SCAN+rVV10 structure (indexed on a cell of 4.404, 4.404 and 2.875 Å at 90.0°, 90.0° and 90.0°), with a face of 8.808 × 5.259 Å at 90.0°. Energies are on a 1×3 k-mesh that is shifted off Γ. Levels are on a 2×4 one with Γ, which can miss a band's edge, and so are HSE06's energies, as differences from r²SCAN+rVV10's. One-shot HSE06 is HSE06's energy and levels on r²SCAN+rVV10's orbitals, without self-consistency. There is no vibrational energy, substrate or electrode. The learned potential PET-MAD, with an electrostatic term of ours, relaxed 636 arrangements of a face on 1 cut of the crystal, with the inside held, and then 47 whole films. It also relaxed 3 starts made from the forms that like films take at another thickness or strain, in a smaller cell or in a like compound. With steps from PET-MAD, r²SCAN+rVV10 relaxed 5 structures, and this is the lowest that keeps the phase. The others ended +0.03, +0.05, +0.09 and +0.14 eV from it. No larger cell was searched, and no other phase unless this film or a like one fell into it. Its cations were cut only as they can be in the face's smallest cell. Every atom was free, with no symmetry. The other functionals' values are single points on that structure and on its crystal's. By our own marks, a film keeps its phase if at most a twentieth of its middle layers' bonds break, as few are new, and as vectors they lie within 0.35 Å of the crystal's on average. A bond that moves by over 1.2 Å counts as broken.", "known_errors": ["r²SCAN+rVV10's adsorption energies of water, with no vibrations, against 10 heats measured on oxides' powders: 39% off on average (our mark is 25%), and 10 are too large in size; the changes between them are 59% off (mark 50%), and 26 of 33 go the right way. This missed our marks.", "r²SCAN+rVV10's adsorption energies of water and ammonia, with no vibrations, against 6 from thermal desorption off single faces of TiO2 and MgO: 24% off on average (our mark is 25%), and 5 are too large in size; the changes between them are 40% off (mark 50%), and 6 of 6 go the right way. This met our marks.", "r²SCAN+rVV10's surface energies with water, against 7 measured on powders: 62% off on average (our mark is 25%), and 0 are too large in size; the changes between them are 92% off (mark 50%), and 13 of 17 go the right way. This missed our marks.", "The crystals' ionisation energies in HSE06, one-shot or self-consistent, against 9 from photoemission on oxides and GaN: 7% off on average (our mark is 10%), and 3 are too large in size; the changes between them are 71% off (mark 50%), and 24 of 27 go the right way. This missed our marks.", "A search with twice the effort, from another seed, found a lower form, by over 0.02 J/m², in 3 of 34 films with an ending or moved ions that keep their phase. The largest gain was 0.09 J/m², or 8% of their mean surface energy.", "The records give the forms so found, but a film with no such start may have missed as much.", "With hydrogen on the faces, the levels depend on which of several nearly tied arrangements is lowest. In 33 of our first 94 watered films with several forms, those within 0.1 eV of each other differed by over 0.5 eV in the vacuum's step, and by up to 1.9 eV, or 30% of an ionisation energy.", "In PBEsol, Quantum ESPRESSO's energies for each area differ from VASP's by 1.1% on average, in 82 of our bare films.", "On average over the 15 of our bare GeO2 films that had both, one-shot HSE06 differs from self-consistent HSE06 by 0.5% in the energy for each area, +0.01 eV (+0.1%) in the ionisation energy and -0.02 eV (-0.6%) in the gap."], "thickness_at_the_crystal's_density_nm": 1.44, "r²SCAN+rVV10_phase": "Of the 72 bonds that its middle has as cut, it has broken 0, and it has made 0 new. As vectors they lie 0.03 Å from the crystal's. The coordination there is 6.0. So it keeps its phase.", "energies": {"about": "The film's energy over that of its crystal and the gases, for the area of its two faces, so it's their mean. The cell takes up 4 NH3, as free molecules at 0 K.", "surface_energy_J_per_m2": {"r²SCAN+rVV10": 0.785, "r²SCAN": 0.659, "PBEsol": 0.47, "LDA": 0.434, "one-shot HSE06": 0.653, "spread_as_percent_of_the_main_value": 45}, "the_compound's_usual_phase": "rutile (P4₂/mnm)", "the_film's_energy_over_that_phase's_crystal_and_the_gases_meV_per_cation": {"r²SCAN+rVV10": 189.0, "r²SCAN": 158.7, "PBEsol": 113.3, "LDA": 104.7, "one-shot HSE06": 157.3}, "coverage": "4.32 × (NH3 taken up) per nm²", "energy_of_the_change_from_the_bare_film_eV": {"for": "each (NH3 taken up)", "r²SCAN+rVV10": -1.85, "r²SCAN": -1.637, "PBEsol": -1.644, "LDA": -2.182, "one-shot HSE06": -1.372, "methods_agree_on_the_sign": "yes"}}, "r²SCAN+rVV10_stress": {"about": "The film's stress beyond its crystal's, as the mean of its two faces. It's positive where a face would shrink, and x is along the cell's first axis.", "surface_stress_N_per_m": {"xx": 0.84, "yy": 1.2, "xy": 0.01}}, "levels_eV": {"the_top's_vacuum_over_the_bottom's": {"r²SCAN+rVV10": 0.0, "r²SCAN": 0.0, "PBEsol": 0.0, "LDA": 0.0}, "about_the_edges": "Against the vacuum beside each face. The film's own edges are its last filled and first empty levels, wherever in the film they lie. The crystal's edges are those of the bulk, placed by the mean potential at the middle layers' cations, so they leave out surface states and confinement.", "the_film's_own_edges": {"r²SCAN+rVV10": {"top": {"ionisation_energy": 5.84, "electron_affinity": 3.34}, "bottom": {"ionisation_energy": 5.83, "electron_affinity": 3.34}, "gap": 2.5}, "one-shot HSE06": {"top": {"ionisation_energy": 6.72, "electron_affinity": 3.04}, "bottom": {"ionisation_energy": 6.72, "electron_affinity": 3.03}, "gap": 3.69}}, "the_crystal's_edges": {"r²SCAN+rVV10": {"top": {"ionisation_energy": 5.82, "electron_affinity": 3.35}, "bottom": {"ionisation_energy": 5.82, "electron_affinity": 3.35}, "gap": 2.46}, "one-shot HSE06": {"top": {"ionisation_energy": 6.71, "electron_affinity": 3.03}, "bottom": {"ionisation_energy": 6.71, "electron_affinity": 3.03}, "gap": 3.68}}, "change_in_the_crystal's_ionisation_energy_from_the_bare_film_as_the_faces'_mean": {"r²SCAN+rVV10": -1.93, "one-shot HSE06": -1.94, "methods_agree_on_the_sign": "yes"}}, "r²SCAN+rVV10_structure": {"about": "Coordinations are Hoppe's effective ones, with their weighted bond lengths. An anion's charge is Bader's, with its hydrogens'. A face's anions are those down to 1.2 Å under its outer layer of cations.", "space_group_within_0.05_A": "P1", "its_cut_leaves_two_like_faces": true, "the_crystal": {"coordination": 6.0, "bond_A": 1.887, "bader_charge_e": 2.59, "anions": ["8 O on 3 cations at 1.89 Å, -1.30 e"]}, "layers_of_cations_from_the_top": {"coordination": [5.2, 6.0, 6.0, 6.0, 6.0, 5.2], "bond_A": [1.883, 1.887, 1.888, 1.888, 1.887, 1.883], "bader_charge_e": [2.47, 2.59, 2.59, 2.59, 2.59, 2.47]}, "spacings_between_them_A": [2.384, 2.417, 2.404, 2.417, 2.384], "their_changes_from_the_crystal's_percent": [-1.0, 0.4, -0.1, 0.4, -1.0], "each_face's_anions_and_any_foreign_ones_inside": {"top": ["1 NH2 on 2 cations at 2.03 Å, -0.43 e", "1 NH3 on 1 cation at 1.99 Å, +0.17 e", "3 O on 2 cations at 1.82 Å, -1.27 e", "4 O on 3 cations at 1.93 Å, -1.28 e", "1 OH on 1 cation at 1.83 Å, -0.65 e"], "bottom": ["1 NH2 on 2 cations at 2.03 Å, -0.44 e", "1 NH3 on 1 cation at 1.99 Å, +0.17 e", "3 O on 2 cations at 1.82 Å, -1.27 e", "4 O on 3 cations at 1.93 Å, -1.28 e", "1 OH on 1 cation at 1.83 Å, -0.65 e"]}, "cell_A": [[8.808, 0.0, 0.0], [0.0, 5.259, 0.0], [0.0, 0.0, 31.0]], "fractional_positions": {"H": "0.5101 0.9627 0.7749; 0.3589 0.1329 0.7608; 0.3576 0.8035 0.7583; 0.1204 0.1968 0.7520; 0.4522 0.4417 0.7407; 0.9937 0.3934 0.7321; 0.7439 0.5876 0.2679; 0.2025 0.5397 0.2593; 0.8706 0.7841 0.2479; 0.1080 0.1780 0.2417; 0.1092 0.8485 0.2392; 0.2605 0.0186 0.2251", "N": "0.4188 0.9695 0.7550; 0.0742 0.2635 0.7242; 0.8244 0.7176 0.2757; 0.1691 0.0119 0.2450", "O": "0.3446 0.4729 0.7484; 0.6649 0.7762 0.7194; 0.6074 0.2830 0.7191; 0.1338 0.7752 0.7190; 0.3424 0.2020 0.6732; 0.4044 0.7080 0.6720; 0.8458 0.2055 0.6707; 0.8966 0.6974 0.6704; 0.1488 0.4730 0.6417; 0.5961 0.9776 0.6401; 0.0946 0.9734 0.6380; 0.6478 0.4759 0.6366; 0.3444 0.9070 0.5931; 0.3990 0.4075 0.5931; 0.8449 0.8975 0.5925; 0.9017 0.3975 0.5924; 0.1525 0.1774 0.5629; 0.0957 0.6735 0.5625; 0.6515 0.1763 0.5624; 0.5918 0.6803 0.5622; 0.4015 0.1050 0.5155; 0.8450 0.6031 0.5153; 0.3440 0.6051 0.5152; 0.9011 0.1022 0.5150; 0.5946 0.3793 0.4849; 0.1509 0.8766 0.4848; 0.6517 0.8790 0.4846; 0.0944 0.3753 0.4845; 0.3421 0.3020 0.4379; 0.4015 0.8062 0.4376; 0.8455 0.3068 0.4373; 0.9027 0.8026 0.4370; 0.6517 0.5834 0.4075; 0.5949 0.0841 0.4075; 0.1492 0.5740 0.4069; 0.0947 0.0739 0.4068; 0.3979 0.5058 0.3634; 0.8448 0.0076 0.3619; 0.3463 0.0040 0.3599; 0.8990 0.5080 0.3582; 0.6468 0.2838 0.3295; 0.5960 0.7759 0.3293; 0.1546 0.2733 0.3280; 0.0927 0.7792 0.3267; 0.8841 0.2058 0.2809; 0.3577 0.6985 0.2808; 0.4151 0.2054 0.2805; 0.0950 0.5084 0.2515", "Ge": "0.5164 0.9952 0.6971; 0.2449 0.5085 0.6969; 0.0057 0.9846 0.6904; 0.7226 0.5061 0.6901; 0.2526 0.1936 0.6181; 0.4929 0.6970 0.6166; 0.7499 0.1831 0.6162; 0.9976 0.6806 0.6159; 0.4981 0.3923 0.5390; 0.2470 0.8926 0.5389; 0.7467 0.8892 0.5386; 0.9998 0.3868 0.5384; 0.4970 0.0934 0.4615; 0.7498 0.5932 0.4614; 0.2482 0.5903 0.4611; 0.9968 0.0874 0.4609; 0.7476 0.3004 0.3839; 0.5000 0.7985 0.3838; 0.2432 0.2845 0.3834; 0.0028 0.7873 0.3818; 0.4728 0.4754 0.3099; 0.7559 0.9965 0.3095; 0.9951 0.4726 0.3031; 0.2667 0.9863 0.3029"}}, "run_times": ["a crystal's r²SCAN+rVV10 relaxation in VASP, with steps from PET-MAD (6 atoms): 347 s on 16 vCPUs (AMD EPYC).", "a search of the faces with the learned potential PET-MAD, 5 runs (36 to 88 atoms): 97 to 586 s each on 16 vCPUs (AMD EPYC, Intel Xeon).", "a film's r²SCAN+rVV10 relaxation in VASP, with steps from PET-MAD, 3 runs (36 atoms): 451 to 1,092 s each on 16 vCPUs (Intel Xeon).", "a film's r²SCAN+rVV10 relaxation in VASP, with steps from PET-MAD, 5 runs (88 atoms): 924 to 1,283 s each on 32 vCPUs (AMD EPYC, Intel Xeon).", "relaxations with the learned potential PET-MAD, 3 runs (36 to 88 atoms): 35 to 40 s each on 8 vCPUs (AMD EPYC, Intel Xeon).", "a film's single points in VASP, in r²SCAN+rVV10, r²SCAN, PBEsol and the LDA, with Bader's charges by critic2 (88 atoms): 1,678 s on 32 vCPUs (Intel Xeon).", "a film's one-shot HSE06 single point in VASP, after one in r²SCAN+rVV10 (88 atoms): 3,146 s on 32 vCPUs (AMD EPYC).", "a crystal's single points in VASP, in r²SCAN+rVV10, r²SCAN, PBEsol and the LDA, with Bader's charges by critic2, 2 runs (6 to 12 atoms): 152 to 303 s each on 8 vCPUs (AMD EPYC, Intel Xeon).", "a crystal's one-shot HSE06 single point in VASP, after one in r²SCAN+rVV10, 3 runs (6 to 12 atoms): 217 to 763 s each on 16 vCPUs (AMD EPYC, Intel Xeon).", "a crystal's single points in VASP, in r²SCAN+rVV10, r²SCAN, PBEsol and the LDA, with Bader's charges by critic2 (6 atoms): 267 s on 16 vCPUs (AMD EPYC).", "a film's single points in VASP, in r²SCAN+rVV10, r²SCAN, PBEsol and the LDA, with Bader's charges by critic2 (36 atoms): 723 s on 16 vCPUs (Intel Xeon).", "a film's one-shot HSE06 single point in VASP, after one in r²SCAN+rVV10 (36 atoms): 1,632 s on 16 vCPUs (AMD EPYC).", "a molecule's r²SCAN+rVV10 relaxation in VASP, and its single points in the other functionals (4 atoms): 344 s on 16 vCPUs (Intel Xeon)."]}